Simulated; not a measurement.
{"formula": "Ru4Ir3", "space_group": "P6_3/m", "property": "Mössbauer parameters", "of": {"nucleus": "99Ru"}, "method": {"name": "r²SCAN", "program": "dft", "known_error": "In our tests its isomer shifts missed 11 measured ones by 0.06 mm/s on average, of a range of 1.9."}, "notes": ["The parameters are for atoms at rest. Velocities are for the γ ray of 89.4 keV. The coupling is eQVzz, for the excited level's tabulated quadrupole moment Q of +231 mb (Stone, IAEA, INDC(NDS)-0833, 2021). A site's number counts its element's sites in the structure's order.", "The isomer shift is against Ru metal, from the density at the nucleus by a straight line that is fitted to the measured shifts of 11 sites. Four of those are complex ions, which we calculated in salts of our own choice. We haven't compared this nucleus's calculated couplings with measured ones.", "Spin–orbit coupling is left out, which can move the gradients at and beside Ir. In our tests it moved some heavy elements' by next to nothing, and Bi's in Bi₂Se₃ by over half."], "caution": "Some of these results are doubtful; see the notes after them.", "values": {"sites": {"Ru1": {"isomer_shift_mm_per_s": -0.06, "quadrupole_coupling_mm_per_s": -0.01}, "Ru2": {"isomer_shift_mm_per_s": -0.07, "quadrupole_coupling_mm_per_s": -0.04, "Vzz_1e21_V_per_m2": -0.46, "asymmetry": 0.8, "Vzz_axis": "at right angles to c (towards a neighbouring Ru)"}}, "mean_isomer_shift_mm_per_s": -0.07}, "structure": {"cell": {"a": 7.202, "c": 4.3}, "sites": [["Ru", "2c", "1/3", "2/3", 0.25], ["Ru", "6h", 0.4791, 0.0959, 0.25], ["Ir", "6h", 0.0469, 0.8053, 0.25]], "relaxed_in": "r²SCAN", "starting_structure": "a calculated one from the Alexandria database"}, "ground_state": {"method": "r²SCAN", "program": "dft", "energy_above_hull_meV_per_atom": 15, "magnetic_order": "none"}, "notes_on_the_results": {"notes": ["At Ru1, a coarser mesh of k-points changes the quadrupole coupling by 0.01 mm/s.", "So its gradient, in 10²¹ V/m², isn't given as a value: Vzz = −0.118 along c and η = 0.", "At Ru2, a coarser mesh of k-points changes the quadrupole coupling by 0.01 mm/s.", "By Löwdin's projections, Ru1's d orbitals hold 7.19 electrons, and dxy + dx²−y² − (dxz + dyz)/2 − dz² is +0.02, with z along the axis of Vzz; Ru2's d orbitals hold 7.19 electrons, and dxy + dx²−y² − (dxz + dyz)/2 − dz² is −0.05, with z along the axis of Vzz. These counts move charge from anions to cations, so they compare only between sites with like neighbours, and to about 0.03 electron. A positive imbalance makes Vzz more positive, but uneven p orbitals, which aren't counted, often outweigh it."]}, "run_times": {"this_property": ["r²SCAN single point with electric field gradients, 2 runs (14 atoms): 10 s (588 k-points) and 23 s (1,125 k-points) on 16 vCPUs (Intel Xeon).", "r²SCAN single point (14 atoms, 588 k-points): 14 s on 16 vCPUs (Intel Xeon).", "Together these used 13 vCPU-minutes."]}}